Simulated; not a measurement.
{"formula": "Tl3CoBr5", "space_group": "I4/mcm", "property": "magnetic ordering temperature, exchange couplings and magnons", "method": {"name": "r²SCAN+U+rVV10 (U = 2.3 eV on Co) fit to collinear orders' energies, with a classical Monte Carlo", "program": "The DFT code and UppASD 6.0.2", "known_error": "On oxides and fluorides with a U it was mostly too low, and came within a quarter of the measured ordering temperature for 7 of 9 in our first test but only 1 of 11 in a second, where it gave 0.1 to 2 times the measured one, and it was far too high for a ferromagnetic iodide."}, "notes": ["The couplings are from the energies of collinear orders, with the relaxed crystal held. 10 runs were made, in cells of up to 36 atoms. The k-meshes have 8 to 16 points.", "The magnons are from linear spin-wave theory without anisotropy.", "The Curie–Weiss temperature is much rougher than an ordering temperature, and can have the wrong sign where couplings compete.", "A coupling's neighbours are the number of such pairs that an atom of its first site has, on average.", "With the same couplings, quantum spins S would have mean-field and Curie–Weiss temperatures (S + 1)/S times as large as these classical ones.", "With a U the couplings and magnons may still be too strong. Classical spins order too low, which can hide that in the temperature.", "The values leave out spin–orbit coupling.", "The remaining notes are on the crystal's structure and ground state.", "In our tests on five chlorides and bromides, the gap in r²SCAN with a U was up to 1.5 eV too narrow.", "With spin–orbit coupling a gap in r²SCAN+U+rVV10 is usually too narrow, so it needn't be nearer the real one than the gap without.", "r²SCAN+U+rVV10 can choose the wrong magnetic order, or give one to a crystal that really has none."], "caution": "Some of these results are doubtful; see the notes after them.", "structure": {"cell": {"a": 8.522, "c": 15.248}, "sites": [["Tl", "4a", 0, 0, 0.25], ["Tl", "8h", 0.1508, 0.6508, 0], ["Co", "4b", 0, 0.5, 0.25], ["Br", "4c", 0, 0, 0], ["Br", "16l", 0.1575, 0.6575, 0.3473]], "relaxed_in": "r²SCAN+U+rVV10 (U = 2.3 eV on Co)", "starting_structure": "a calculated one from the Alexandria database"}, "values": {"neel_temperature_K": 4.5, "mean_field_temperature_K": 6.4, "curie_weiss_temperature_K": -6.4, "model_keeps_the_order": true, "magnon_bandwidth_meV": 1.1, "fastest_magnon_speed_km_per_s": 0.65, "mean_spins_with_what_they_induce_μB": {"Co": 3.0}, "chief_couplings": [{"pair": "Co–Co", "distance_Å": 6.03, "neighbours": 4, "spins": "opposed", "J_meV": -0.34}, {"pair": "Co–Co", "distance_Å": 7.62, "neighbours": 2, "spins": "opposed", "J_meV": -0.16}]}, "ground_state": {"method": "r²SCAN+U+rVV10", "program": "dft", "energy_above_hull_meV_per_atom": 0, "magnetic_order": "antiferromagnetic"}, "notes_on_the_results": {"notes": ["They are fitted to E = −Σ J e·e over pairs of unit vectors, so a positive J favours parallel spins. There are 3 couplings, out to 8.5 Å, which take in those of longer bonds. Of the couplings, 1 is too small to tell from none, and taken as none. The fit misses the energies by 0.03 meV per spin, where those energies span 1.7 meV per spin. So large a misfit could hide weak couplings that matter, so the results are rough.", "All of one atom's couplings add up to: Co +1.67 meV. In such a sum each counts as positive where it favours this order. In the model, parallel spins lie 1.7 meV per spin above this order, with the structure held.", "In the model this order is stable against every small turn, so no spiral, canting or other order lies lower."]}, "run_times": {"this_property": ["r²SCAN+U+rVV10 single point, 2 runs (18 atoms, 16 k-points, spin-polarised): 24 to 29 s each on 4 vCPUs (Intel Xeon).", "r²SCAN+U+rVV10 single point, 8 runs (36 atoms, spin-polarised): from 13 s (8 k-points) to 35 s (15 k-points) on 16 vCPUs (Intel Xeon), summing to 3.1 min.", "UppASD, classical Heisenberg Monte Carlo temperature scan with the model's ground state and spin waves (2 spins and 6 couplings per cell, supercells of some thousands of spins): 21 s on 16 vCPUs (AMD EPYC).", "Together these used 58 vCPU-minutes."]}}